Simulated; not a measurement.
{"material": "P6/mmm ThNi₂(10-10) on Fm-3m HfC(100)", "family": "joints between two conductors", "design": {"substrate": "HfC", "film": "ThNi2", "fit": 1}, "method": "One abrupt interface between two stoichiometric slabs in vacuum, at 0 K, with the film strained to the substrate. Indices are on the axes of each space group's standard setting. Each crystal was relaxed beforehand in r²SCAN+rVV10 in VASP. The learned potential PET-MAD ranked its faces and endings, and with D3 chose the arrangement, and but for magnetic metals and some other magnets set the film's thinning and inner displacements and each slab's far face, which DFT holds as they are. r²SCAN+rVV10 in our DFT code (PAW, 480 eV, dipole correction) relaxed up to 6 Å on each side of the interface, and the same atoms of each slab alone, for up to three pairs of endings. The values are those of the pair with the highest work of separation less the cost of its two cuts, which is the potential's less what the bare slabs gain in DFT.", "check_against_measurements": {"summary": "The works were compared with published values for 30 pairs. The 6 pairs of solid elements, whose values rest on estimated surface energies, were 0.27 J/m² off (root mean square), but the 24 of a metal on a carbide, nitride or boride, mostly measured as liquid drops and then raised by 28% (the median by which the solid metals' calculated surface energies exceed their liquids' measured surface tensions), were 1.3 J/m² too high on average, and their differences hardly beat predicting none (1.15 against 1.26 J/m²). The work functions of 41 faces, nearly all of elements, were 0.31 eV off, and 0.11 eV too low on average. Works between other compounds, and the distance, are unchecked. About a fifth of the library was added after this comparison: most of its magnets, ordered alloys and semimetals, every crystal of over 24 atoms, and those with Pr, Nd or a noble gas.", "properties": {"work of separation": {"bar": "missed, with an error in a change of 1.18 J/m², against a bar of 0.45 and 1.44 for predicting no change", "least_change_taken_as_resolved": "1.45 J/m²"}, "contact potential": {"bar": "missed, with an error in a change of 0.41 eV, against a bar of 0.30 and 0.82 for predicting no change", "least_change_taken_as_resolved": "0.45 eV"}}}, "warnings": ["Nothing tests how far the two crystals would react in time, or whether this interface could be grown. Other faces, endings or oxygen contents can give very different values."], "caution": "Some of these results are doubtful; see the notes after them.", "substrate": {"formula": "HfC", "space_group": "Fm-3m", "lattice_lengths_A": [4.632, 4.632, 4.632], "face": "(100)", "cells_in_the_ending": 1, "outer_planes_before_relaxing": "HfC, HfC at 2.3 Å", "on_the_relaxed_bare_face": "each element's outermost atom lies at a depth of 0.0 Å for C and 0.1 Å for Hf", "bare_work_function_eV": 4.18}, "film": {"formula": "ThNi2", "space_group": "P6/mmm", "lattice_lengths_A": [4.066, 4.066, 3.759], "face": "(10-10)", "cells_in_the_ending": 1, "outer_planes_before_relaxing": "Ni, Ni at 1.2 Å, Th at 2.3 Å", "on_the_relaxed_bare_face": "each element's outermost atom lies at a depth of 0.0 Å for Ni and 0.4 Å for Th", "note": "The lattice lengths are the unstrained crystal's, and the bare levels the strained film's.", "bare_work_function_eV": 4.32}, "fit": "8 cells of ThNi₂(10-10) on 11 of HfC(100), with [0001] along [01-3], in 118.0 Å² and 206 atoms; the film is strained by +0.7% and −4.1% in the plane and +2.5% along its normal", "values": {"work_of_separation_J_per_m2": 3.55, "shortest_distance_across_A": 1.86, "contact_potential_eV": 0.13}, "standard_errors": {}, "definitions": {"work_of_separation_J_per_m2": "The energy to part the interface into two relaxed slabs, with the film still strained.", "shortest_distance_across_A": "The shortest distance between an atom of the substrate and one of the film.", "contact_potential_eV": "The film's work function less the substrate's, on the bare faces that join."}, "search": ["the learned potential PET-MAD, with D3's dispersion, relaxed 30 placings of 3 pairs of endings, and has a work of separation of 3.36 J/m² for this one", "HfC ends, before relaxing and in one cell of its face, in HfC, HfC at 2.3 Å", "ThNi₂ ends, before relaxing and in one cell of its face, in Ni, Ni at 1.2 Å, Th at 2.3 Å"], "other_endings": ["in the same DFT with ThNi₂ ending in Ni, Th at 1.2 Å, Ni at 2.3 Å, which ranks 0.12 J/m² behind: contact potential +0.18 eV and work of separation 3.38 J/m², with a bare work function of 4.36 eV for ThNi₂ and Ni–C nearest across (its joined cell's furthest atom, of Ni, moved 1.26 Å; less sure, for a rearranged joined cell)", "in the same DFT with ThNi₂ ending in Th, Ni at 1.2 Å, Ni at 2.3 Å, which ranks 1.59 J/m² behind: contact potential −1.17 eV and work of separation 2.09 J/m², with a bare work function of 3.01 eV for ThNi₂ and Ni–C nearest across (its joined cell's furthest atom, of Ni, moved 1.95 Å; less sure, for a rearranged joined cell and the start of a reaction or of mixing)"], "bonding": "shortest distance across 1.86 Å (Ni–C, the film's atom first); contacts within 1.17 times their covalent radii and 0.7 Å of both atoms' shortest: Ni–C 8.5 per nm² at 1.86–1.94 Å, Th–C 0.8 per nm² at 2.54 Å, Ni–Hf 4.2 per nm² at 2.72–3.25 Å, Th–Hf 0.8 per nm² at 3.70 Å", "structure": {"cell_A": [[3.275, 6.551, 0.0], [-13.101, 9.826, 0.0], [0.0, 0.0, 38.4]], "symbols": "Hf C Hf C Hf C Hf C Hf C Hf C Hf C Hf C Hf C Hf C Hf C Hf C Hf C Hf C Hf C Hf C Hf C Hf C Hf C Hf C Hf C Hf C Hf C Hf C Hf C Hf C Hf C Hf C Hf C Hf C Hf C Hf C Hf C Hf C Hf C Hf C Hf C Hf C Hf C Hf C Hf C Hf C Hf C Hf C Hf C Hf C Hf C Hf C Hf C Hf C Hf C Hf C Hf C Hf C Hf C Th Ni Ni Th Ni Ni Th Ni Ni Th Ni Ni Th Ni Ni Th Ni Ni Th Ni Ni Th Ni Ni Th Ni Ni Th Ni Ni Th Ni Ni Th Ni Ni Th Ni Ni Th Ni Ni Th Ni Ni Th Ni Ni Th Ni Ni Th Ni Ni Th Ni Ni Th Ni Ni Th Ni Ni Th Ni Ni Th Ni Ni Th Ni Ni Th Ni Ni Th Ni Ni Th Ni Ni Th Ni Ni Th Ni Ni Th Ni Ni Th Ni Ni Th Ni Ni", "substrate_atoms": 110, "positions_from_the_learned_potential_A": [[-9.83, 9.83, 7.54], [-8.19, 11.46, 7.46], [-8.19, 11.46, 9.8], [-9.83, 9.82, 9.75], [-9.83, 9.83, 12.08], [-8.19, 11.46, 12.08], [-8.18, 11.45, 14.4], [-9.82, 9.81, 14.42], [-9.81, 9.82, 16.64], [-8.19, 11.46, 16.64], [-9.83, 13.1, 7.54], [-8.19, 14.74, 7.46], [-8.19, 14.74, 9.8], [-9.83, 13.1, 9.75], [-9.83, 13.1, 12.08], [-8.19, 14.74, 12.08], [-8.2, 14.74, 14.39], [-9.83, 13.09, 14.41], [-9.86, 13.1, 16.66], [-8.19, 14.74, 16.68], [-6.55, 6.55, 7.54], [-4.91, 8.19, 7.46], [-4.91, 8.19, 9.8], [-6.55, 6.55, 9.75], [-6.55, 6.55, 12.08], [-4.91, 8.19, 12.08], [-4.92, 8.19, 14.4], [-6.55, 6.55, 14.44], [-6.54, 6.55, 16.7], [-4.9, 8.18, 16.65], [-6.55, 9.83, 7.54], [-4.91, 11.46, 7.46], [-4.91, 11.46, 9.8], [-6.55, 9.82, 9.75], [-6.55, 9.83, 12.08], [-4.91, 11.46, 12.08], [-4.91, 11.46, 14.41], [-6.55, 9.82, 14.44], [-6.54, 9.81, 16.72], [-4.9, 11.46, 16.73], [-6.55, 13.1, 7.54], [-8.19, 8.19, 7.46], [-8.19, 8.19, 9.8], [-6.55, 13.1, 9.75], [-6.55, 13.1, 12.08], [-8.19, 8.19, 12.08], [-8.18, 8.19, 14.4], [-6.55, 13.1, 14.4], [-6.57, 13.13, 16.61], [-8.18, 8.17, 16.78], [-3.28, 3.28, 7.54], [-1.64, 4.91, 7.46], [-1.64, 4.91, 9.8], [-3.28, 3.27, 9.75], [-3.28, 3.28, 12.08], [-1.64, 4.91, 12.08], [-1.64, 4.93, 14.35], [-3.29, 3.28, 14.4], [-3.26, 3.28, 16.61], [-1.66, 4.91, 16.56], [-3.28, 6.55, 7.54], [-1.64, 8.19, 7.46], [-1.64, 8.19, 9.8], [-3.28, 6.55, 9.75], [-3.28, 6.55, 12.08], [-1.64, 8.19, 12.08], [-1.64, 8.19, 14.37], [-3.29, 6.55, 14.38], [-3.26, 6.54, 16.59], [-1.62, 8.2, 16.64], [-3.28, 9.83, 7.54], [-4.91, 4.91, 7.46], [-4.91, 4.91, 9.8], [-3.28, 9.82, 9.75], [-3.28, 9.83, 12.08], [-4.91, 4.91, 12.08], [-4.92, 4.92, 14.37], [-3.27, 9.84, 14.43], [-3.25, 9.84, 16.67], [-4.89, 4.92, 16.79], [3.27, 6.55, 7.54], [-11.47, 11.46, 7.46], [-11.46, 11.46, 9.8], [3.27, 6.55, 9.75], [0.0, 0.0, 12.08], [-11.46, 11.46, 12.08], [-11.45, 11.47, 14.37], [-9.82, 16.36, 14.39], [3.25, 6.53, 16.61], [-11.48, 11.44, 16.72], [-0.0, 3.28, 7.54], [1.64, 4.91, 7.46], [1.64, 4.91, 9.8], [-0.0, 3.27, 9.75], [0.0, 3.28, 12.08], [1.64, 4.91, 12.08], [1.63, 4.9, 14.35], [0.01, 3.26, 14.36], [-0.03, 3.26, 16.58], [1.63, 4.89, 16.58], [-0.0, 6.55, 7.54], [-1.64, 1.63, 7.46], [-1.64, 1.64, 9.8], [-0.0, 6.55, 9.75], [0.0, 6.55, 12.08], [-1.64, 1.64, 12.08], [-1.63, 1.63, 14.35], [-0.01, 6.55, 14.35], [0.02, 6.57, 16.58], [-1.66, 1.63, 16.6], [-1.67, 1.87, 30.94], [-1.06, 7.6, 30.26], [0.78, 6.78, 28.83], [-3.53, 2.69, 27.58], [-2.91, 8.42, 26.45], [-1.07, 7.6, 25.23], [-1.69, 1.87, 24.04], [0.15, 7.12, 22.23], [-1.19, 1.19, 20.81], [-3.5, 2.69, 20.2], [-3.16, 8.45, 20.52], [-1.77, 7.88, 18.5], [-11.09, 10.06, 30.94], [2.62, 5.96, 30.26], [-8.63, 14.97, 28.83], [0.16, 1.05, 27.58], [0.77, 6.78, 26.45], [2.61, 5.96, 25.23], [-11.1, 10.06, 24.04], [2.58, 6.21, 22.76], [-8.66, 15.39, 21.07], [-11.65, 11.35, 19.27], [0.26, 6.57, 19.62], [-1.54, 1.6, 18.44], [-7.41, 8.42, 30.94], [-10.07, 7.6, 30.26], [-8.22, 6.78, 28.83], [-9.26, 9.24, 27.58], [-8.64, 14.97, 26.45], [-10.08, 7.6, 25.23], [-7.42, 8.42, 24.04], [-10.14, 7.72, 22.79], [-8.25, 6.78, 21.37], [-9.15, 9.34, 20.55], [2.86, 6.07, 19.34], [-8.12, 14.94, 18.56], [-0.04, 5.15, 30.94], [-2.7, 4.32, 30.26], [-0.85, 3.51, 28.83], [-1.89, 5.96, 27.58], [-4.55, 5.14, 26.45], [-2.71, 4.33, 25.23], [-0.05, 5.15, 24.04], [-2.97, 4.31, 22.85], [-1.04, 3.39, 21.91], [-2.18, 5.87, 20.6], [-4.76, 5.27, 18.68], [-1.26, 5.16, 18.34], [-9.45, 13.34, 30.94], [0.98, 2.69, 30.26], [-10.27, 11.69, 28.83], [1.8, 4.32, 27.58], [-0.87, 3.51, 26.45], [0.98, 2.69, 25.23], [-9.46, 13.33, 24.04], [0.67, 1.69, 22.26], [-10.16, 11.97, 21.57], [1.48, 4.58, 21.18], [-0.5, 3.39, 19.62], [1.22, 4.63, 18.4], [-5.77, 11.7, 30.94], [-8.43, 10.88, 30.26], [-6.59, 10.06, 28.83], [-7.62, 12.51, 27.58], [-10.28, 11.69, 26.45], [-8.44, 10.88, 25.23], [-5.78, 11.7, 24.04], [-8.55, 10.84, 22.87], [-6.46, 10.12, 21.96], [-7.44, 12.65, 20.71], [-9.77, 13.46, 19.5], [-8.24, 11.45, 18.5], [-2.08, 10.06, 30.94], [-4.75, 9.24, 30.26], [-2.9, 8.42, 28.83], [-3.93, 10.87, 27.58], [-6.6, 10.06, 26.45], [-4.76, 9.24, 25.23], [-2.1, 10.06, 24.04], [-4.29, 9.23, 22.64], [-2.03, 7.94, 22.54], [-3.86, 10.88, 20.26], [-6.61, 9.89, 19.48], [-5.44, 11.78, 18.56], [-3.72, 6.79, 30.94], [-6.38, 5.96, 30.26], [-4.54, 5.14, 28.83], [-5.57, 7.6, 27.58], [-8.23, 6.78, 26.45], [-6.39, 5.96, 25.23], [-3.73, 6.78, 24.04], [-6.47, 5.89, 22.81], [-4.69, 5.07, 21.33], [-5.75, 7.55, 20.62], [-8.29, 7.69, 18.68], [-4.45, 8.07, 18.47]], "relaxed_positions_A": [[-9.83, 9.83, 7.54], [-8.19, 11.46, 7.46], [-8.19, 11.46, 9.8], [-9.83, 9.82, 9.75], [-9.83, 9.83, 12.08], [-8.19, 11.46, 12.08], [-8.18, 11.46, 14.39], [-9.82, 9.82, 14.41], [-9.83, 9.81, 16.63], [-8.21, 11.47, 16.7], [-9.83, 13.1, 7.54], [-8.19, 14.74, 7.46], [-8.19, 14.74, 9.8], [-9.83, 13.1, 9.75], [-9.83, 13.1, 12.08], [-8.19, 14.74, 12.08], [-8.19, 14.73, 14.38], [-9.83, 13.09, 14.4], [-9.86, 13.09, 16.65], [-8.19, 14.74, 16.68], [-6.55, 6.55, 7.54], [-4.91, 8.19, 7.46], [-4.91, 8.19, 9.8], [-6.55, 6.55, 9.75], [-6.55, 6.55, 12.08], [-4.91, 8.19, 12.08], [-4.91, 8.2, 14.4], [-6.54, 6.56, 14.43], [-6.52, 6.57, 16.69], [-4.9, 8.21, 16.71], [-6.55, 9.83, 7.54], [-4.91, 11.46, 7.46], [-4.91, 11.46, 9.8], [-6.55, 9.82, 9.75], [-6.55, 9.83, 12.08], [-4.91, 11.46, 12.08], [-4.92, 11.47, 14.41], [-6.55, 9.83, 14.44], [-6.54, 9.83, 16.75], [-4.91, 11.49, 16.73], [-6.55, 13.1, 7.54], [-8.19, 8.19, 7.46], [-8.19, 8.19, 9.8], [-6.55, 13.1, 9.75], [-6.55, 13.1, 12.08], [-8.19, 8.19, 12.08], [-8.18, 8.19, 14.4], [-6.55, 13.1, 14.42], [-6.58, 13.12, 16.66], [-8.18, 8.2, 16.71], [-3.28, 3.28, 7.54], [-1.64, 4.91, 7.46], [-1.64, 4.91, 9.8], [-3.28, 3.27, 9.75], [-3.28, 3.28, 12.08], [-1.64, 4.91, 12.08], [-1.65, 4.92, 14.37], [-3.28, 3.28, 14.41], [-3.27, 3.29, 16.66], [-1.66, 4.93, 16.58], [-3.28, 6.55, 7.54], [-1.64, 8.19, 7.46], [-1.64, 8.19, 9.8], [-3.28, 6.55, 9.75], [-3.28, 6.55, 12.08], [-1.64, 8.19, 12.08], [-1.64, 8.2, 14.39], [-3.28, 6.56, 14.41], [-3.26, 6.54, 16.65], [-1.62, 8.2, 16.65], [-3.28, 9.83, 7.54], [-4.91, 4.91, 7.46], [-4.91, 4.91, 9.8], [-3.28, 9.82, 9.75], [-3.28, 9.83, 12.08], [-4.91, 4.91, 12.08], [-4.92, 4.92, 14.39], [-3.28, 9.84, 14.42], [-3.25, 9.87, 16.66], [-4.89, 4.93, 16.74], [3.27, 6.55, 7.54], [-11.47, 11.46, 7.46], [-11.46, 11.46, 9.8], [3.27, 6.55, 9.75], [0.0, 0.0, 12.08], [-11.46, 11.46, 12.08], [-11.46, 11.45, 14.36], [-9.83, 16.36, 14.38], [3.26, 6.51, 16.61], [-11.49, 11.43, 16.7], [-0.0, 3.28, 7.54], [1.64, 4.91, 7.46], [1.64, 4.91, 9.8], [-0.0, 3.27, 9.75], [0.0, 3.28, 12.08], [1.64, 4.91, 12.08], [1.63, 4.91, 14.36], [-0.0, 3.26, 14.36], [-0.02, 3.23, 16.57], [1.63, 4.88, 16.6], [-0.0, 6.55, 7.54], [-1.64, 1.63, 7.46], [-1.64, 1.64, 9.8], [-0.0, 6.55, 9.75], [0.0, 6.55, 12.08], [-1.64, 1.64, 12.08], [-1.65, 1.63, 14.36], [-0.0, 6.55, 14.39], [-0.0, 6.56, 16.66], [-1.65, 1.63, 16.62], [-1.75, 1.84, 30.88], [-1.14, 7.57, 30.2], [0.71, 6.75, 28.77], [-3.6, 2.65, 27.52], [-2.99, 8.39, 26.39], [-1.15, 7.57, 25.17], [-1.76, 1.84, 23.98], [0.25, 6.89, 22.02], [-1.07, 1.21, 20.92], [-3.51, 2.68, 20.3], [-3.05, 8.32, 20.71], [-1.9, 8.24, 18.53], [-11.17, 10.03, 30.88], [2.55, 5.93, 30.2], [-8.71, 14.94, 28.77], [0.08, 1.02, 27.52], [0.7, 6.75, 26.39], [2.54, 5.93, 25.17], [-11.18, 10.03, 23.98], [2.75, 6.18, 22.75], [-8.63, 15.27, 21.06], [-11.66, 11.34, 19.23], [0.37, 6.56, 19.56], [-1.48, 1.57, 18.48], [-7.48, 8.39, 30.88], [-10.15, 7.57, 30.2], [-8.3, 6.75, 28.77], [-9.33, 9.21, 27.52], [-8.72, 14.94, 26.39], [-10.15, 7.57, 25.17], [-7.49, 8.39, 23.98], [-10.12, 7.67, 22.72], [-8.25, 6.74, 21.01], [-9.16, 9.37, 20.54], [2.87, 6.08, 19.33], [-8.09, 14.99, 18.59], [-0.11, 5.12, 30.88], [-2.78, 4.29, 30.2], [-0.93, 3.48, 28.77], [-1.96, 5.93, 27.52], [-4.63, 5.11, 26.39], [-2.78, 4.29, 25.17], [-0.13, 5.11, 23.98], [-3.12, 4.4, 22.79], [-1.18, 3.48, 21.96], [-2.24, 5.93, 20.43], [-4.81, 4.92, 18.67], [-1.27, 4.85, 18.4], [-9.53, 13.31, 30.88], [0.91, 2.66, 30.2], [-10.35, 11.66, 28.77], [1.72, 4.29, 27.52], [-0.94, 3.47, 26.39], [0.9, 2.66, 25.17], [-9.54, 13.3, 23.98], [0.75, 2.07, 22.43], [-10.06, 11.88, 21.44], [1.57, 4.53, 21.14], [-0.43, 3.28, 19.79], [1.22, 4.59, 18.42], [-5.85, 11.67, 30.88], [-8.51, 10.84, 30.2], [-6.66, 10.03, 28.77], [-7.7, 12.48, 27.52], [-10.36, 11.66, 26.39], [-8.52, 10.84, 25.17], [-5.86, 11.66, 23.98], [-8.39, 10.86, 22.82], [-6.39, 9.89, 21.9], [-7.39, 12.65, 20.54], [-9.71, 13.5, 19.46], [-8.54, 11.45, 18.57], [-2.16, 10.03, 30.88], [-4.82, 9.21, 30.2], [-2.98, 8.39, 28.77], [-4.01, 10.84, 27.52], [-6.67, 10.02, 26.39], [-4.83, 9.21, 25.17], [-2.17, 10.03, 23.98], [-4.34, 8.96, 22.66], [-1.76, 7.83, 22.65], [-3.9, 10.65, 20.32], [-6.61, 10.0, 19.46], [-5.06, 12.01, 18.59], [-3.8, 6.75, 30.88], [-6.46, 5.93, 30.2], [-4.62, 5.11, 28.77], [-5.65, 7.57, 27.52], [-8.31, 6.75, 26.39], [-6.47, 5.93, 25.17], [-3.81, 6.75, 23.98], [-6.65, 5.92, 22.74], [-4.78, 5.05, 21.19], [-5.81, 7.43, 20.38], [-8.28, 7.87, 18.6], [-4.36, 8.26, 18.55]], "largest_force_eV_per_A": 0.028}, "notes_on_the_results": {"warnings": ["The joined cell has rearranged, moving an atom of Ni in ThNi₂ by 3.2 Å, and another search could end elsewhere.", "The crystals have begun to react or mix, and the values include that. These atoms have lost at least half of their shortest bonds to their own crystal, and are bonded to the other: 1 Ni of ThNi₂ (from Ni to C).", "Alone, the slab of ThNi₂ has rearranged, moving an atom of Th by 2.2 Å. Its bare levels are that slab's, and the work is measured against it."]}, "run_times": ["structure search with the learned potential PET-MAD and D3 (206 atoms): 537 s on 16 vCPUs (AMD EPYC).", "r²SCAN+rVV10 relaxation of a slab in our DFT code, 7 runs (96 to 206 atoms): 114 to 2,383 s each on 16 vCPUs (Intel Xeon).", "r²SCAN+rVV10 single point of a slab in our DFT code, 3 runs (206 atoms): 522 to 975 s each on 60 vCPUs (Intel Xeon).", "r²SCAN+rVV10 single point of a slab in our DFT code, 4 runs (96 to 110 atoms): 89 to 576 s each on 16 vCPUs (Intel Xeon)."]}